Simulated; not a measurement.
{"formula": "LiZn(SO4)F", "space_group": "Pnma", "property": "Bader charges", "method": {"name": "r²SCAN, with Bader's analysis of the density", "program": "our DFT code", "known_error": "In our tests on over 100 crystals, our DFT code's and VASP's mean charges of an element differed by 0.01 e in the median, and by about 0.3 e at most, in perchlorates, where our DFT code's match a calculation with all the electrons."}, "notes": ["A Bader charge is not an oxidation state: in a salt it's usually smaller, and in an alloy it also counts how the atoms share the space.", "Our own script averages the atoms' charges, and gives any maximum of the density on a bond between two like atoms of a non-metal or metalloid to those atoms.", "The remaining notes are on the crystal's structure and ground state.", "The gap in r²SCAN is typically 20 to 30% too narrow, by our tests."], "structure": {"cell": {"a": 7.374, "b": 6.298, "c": 7.459}, "sites": [["Li", "4a", 0, 0, 0], ["Zn", "4c", 0.1378, 0.25, 0.2926], ["S", "4c", 0.3663, 0.25, 0.8556], ["O", "4c", 0.0326, 0.25, 0.5367], ["O", "4c", 0.2029, 0.25, 0.9696], ["O", "8d", 0.1348, 0.5618, 0.2355], ["F", "4c", 0.3984, 0.25, 0.3612]], "relaxed_in": "r²SCAN", "starting_structure": "a calculated one from the Materials Project"}, "values": {"mean_charges_e": {"Li": 0.92, "Zn": 1.5, "S": 4.12, "O": -1.43, "F": -0.81}, "mean_basin_volumes_Å3": {"Li": 3.1, "Zn": 8.9, "S": 3.4, "O": 14.4, "F": 13.5}}, "ground_state": {"method": "r²SCAN", "program": "our DFT code", "energy_above_hull_meV_per_atom": 0, "magnetic_order": "none"}, "run_times": {"this_property": ["Our DFT code, r²SCAN single point with Bader charges (32 atoms, 120 k-points): 23 s on 16 vCPUs (AMD EPYC)."]}}